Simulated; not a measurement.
{"formula": "GeSb", "space_group": "P-3m1", "property": "one free layer's structure and bands, and the energy to peel it off the crystal", "method": {"name": "r²SCAN+rVV10, with HSE06 for the gap that is marked so", "program": "dft", "known_error": "In our tests its exfoliation energies lay within the wide scatter of measurements for three crystals and 35% under the one measurement for a fourth, the gaps of 11 monolayers were on average a fifth narrower than tunnelling spectra give on a substrate (which itself narrows them), and the ionisation energies of three dichalcogenides were within 0.15 eV of the usual values on a substrate, so that with the narrow gaps their affinities came out 0.4 to 0.6 eV too large, while wide-gap BN's ionisation energy was 1.5 eV too small. Those tests were all without HSE06."}, "notes": ["Energies are for each Å² that the layer has in the crystal.", "The layer's other figures leave out spin–orbit coupling.", "The layer was relaxed with about 14 Å of vacuum between its images, keeping its symmetry, and wasn't tested for distortions or unstable vibrations. Its cell is converged to about 0.3% by its stress, with any steps made between relaxations in fixed cells.", "The space group and the ground state are the bulk crystal's, as are the sizes of the errors in the later notes, though their warnings about the method hold for the layer too."], "caution": "Some of these results are doubtful; see the notes after them.", "values": {"exfoliation_energy_meV_per_Å2": 19.3, "exfoliation_energy_meV_per_atom": 72, "layer_band_gap_eV": 0.79, "layer_gap_is_direct": false, "layer_least_direct_gap_eV": 1.52, "layer_valence_top_at": "Γ", "layer_conduction_bottom_at": "M", "layer_band_gap_hse06_eV": 1.09, "layer_band_gap_with_spin_orbit_eV": 0.58, "layer_ionisation_energy_eV": 5.1, "layer_electron_affinity_eV": 4.31, "layer_magnetic_order": "none", "layer_thickness_between_outermost_nuclei_Å": 4.89, "layer_strain_when_freed_percent": -2.5, "layer_spacing_in_the_crystal_Å": 7.38, "shortest_contact_between_layers_Å": 3.52}, "structure": {"free_layer": {"layer_group_in_its_standard_setting": "p-3m1", "cell": {"a": 4.06, "b": 4.06, "gamma": 120.0}, "columns": ["element", "x", "y", "height_Å"], "atoms": [["Ge", 0.0, 0.0, -1.214], ["Ge", 0.0, 0.0, 1.214], ["Sb", 0.3333, 0.6667, -2.445], ["Sb", 0.6667, 0.3333, 2.445]], "relaxed_in": "r²SCAN+rVV10"}, "bulk_crystal": {"cell": {"a": 4.165, "c": 7.381}, "sites": [["Ge", "2c", 0, 0, 0.1658], ["Sb", "2d", "1/3", "2/3", 0.3256]], "relaxed_in": "r²SCAN+rVV10", "starting_structure": "a calculated one from the Alexandria database"}}, "ground_state": {"method": "r²SCAN+rVV10", "program": "dft", "energy_above_hull_meV_per_atom": 95, "magnetic_order": "none"}, "notes_on_the_results": {"notes": ["Where the edges lie is less sure than the gap, since other valleys may come close.", "In HSE06, by the DFT code, at the same positions and without spin–orbit coupling, the layer's gap is 1.09 eV, indirect by 0.74 eV. The crystal's gap in HSE06 is zero.", "In the DFT code's r²SCAN+rVV10, the layer's gap is 0.58 eV with spin–orbit coupling and 0.79 eV without.", "The shortest contact between the crystal's layers is Sb–Sb, which may be partly a chemical bond, unlike those in the van der Waals crystals of our tests.", "The remaining notes are on the crystal's structure and ground state.", "Another structure of this formula, one built by analogy with a form of GeAs, in space group C2/m, lies 42 meV per atom below the crystal."]}, "run_times": {"this_property": ["r²SCAN+rVV10 single point, 7 runs (4 atoms): from 4 s (64 k-points, cell with vacuum) to 77 s (1,521 k-points) on 4 vCPUs (Intel Xeon), summing to 2.6 min.", "r²SCAN+rVV10 single point (4 atoms, 1,521 k-points): 27 s on 16 vCPUs (Intel Xeon).", "r²SCAN+rVV10 relaxation in a fixed cell, 4 runs (4 atoms, 169 k-points, cell with vacuum): from 9 s (4 steps) to 26 s (5 steps) on 4 vCPUs (Intel Xeon), summing to 56 s.", "r²SCAN+rVV10 single point with band energies, 4 runs (4 atoms, 64 k-points, cell with vacuum): from 7 s to 21 s (both of those: bands at 33 k-points) on 4 vCPUs (Intel Xeon), summing to 54 s.", "HSE06 single point with band energies, 2 runs (4 atoms): 29 s (196 k-points, bands at 5 k-points) and 34 s (98 k-points, bands at 3 k-points, cell with vacuum) on 16 vCPUs (Intel Xeon).", "r²SCAN+rVV10+SOC single point with band energies (4 atoms, 72 k-points, bands at 9 k-points, cell with vacuum): 31 s on 4 vCPUs (Intel Xeon).", "r²SCAN+rVV10+SOC single point with band energies (4 atoms, 72 k-points, with a search for the band edges over many further k-points, cell with vacuum): 5 s on 16 vCPUs (Intel Xeon).", "Together these used 45 vCPU-minutes."]}}